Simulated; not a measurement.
{"fragment": "SiH3CH3", "formula": "SiCH6", "covered_by": "CH3*, 10 in the cell, or 7.4 a nm²", "face": "Mo₃Si(110)", "about": "Part of a network of reactions for the thermal atomic layer deposition of Mo3Si on itself. The slab was cut from the crystal at rev-vdW-DF2's lattice (a = 4.891 Å), and is 6.7 Å thick, with its lowest 44% of atoms held and Si outermost. In rev-vdW-DF2 it had the lowest surface energy of 15 endings of 5 low-index faces that aren't polar, each in its smallest cell, at chemical potentials midway between those of the film's equilibria with its two neighbouring solids. In rev-vdW-DF2's tests of this slab with Cl, CO and an adatom, a finer k-mesh than the energies' moved an energy of adsorption by up to 0.008 eV (0.5%), a wider cell (where the site was the same) by 0.005 eV (0.3%), and more held layers by 0.05 eV (3.1%), where the percentages are of those energies' mean size.", "method": "Plane-wave PAW DFT in our DFT code. rev-vdW-DF2 made the structures and vibrations, from starts that learned potentials proposed, and r²SCAN+rVV10, optB88-vdW and RPBE are single points on those structures. optB88-vdW is close kin to rev-vdW-DF2, so their agreement shows little. RPBE has no dispersion, so it binds large fragments too weakly, to the slab and to each other. A star marks what is adsorbed. Energies are electronic, with no zero-point energy unless they say so. PET-MAD ran with D3 dispersion. The slab is Mo48Si24, with its lowest 32 atoms held, in a cell of 1.35 nm² by 27.5 Å, with a dipole correction. Its k-mesh is 2×2 shifted for structures and 3×3 shifted for energies, which are extrapolated from a Gaussian smearing of 0.2 eV. Each energy had a search for lower electronic states. rev-vdW-DF2's also tested for a magnet, and the other methods have spin only where it found one. In a bond or a structure the slab's atoms are marked (s) and the layer's (l), and z is from the slab's highest atom under the layer alone. Atoms count as bonded within 1.22 times the sum of their covalent radii plus 0.1 Å, and hollows of different stacking aren't told apart. Wavenumbers are with the slab held still, so by the reduced mass the stretch of a bond to one of its atoms is too low, by up to about half where that atom is much the lighter. The layer is held still too, so the stretch of a heavy atom's bond to one of its light atoms can be several times too low. The layer's copies are spectators, and whatever the equation names is added to them. Every structure has that same count, which stay whole on the slab but are arranged anew, and its energy is taken against the layer alone, as its own search arranged it, which needn't be the lowest way. What is added can squeeze the spectators into the rest of a small cell, which can cost more than on a wide face at this coverage. Only a metal atom that is added, bare or in a complex, may bond to spectators, and not if one of its ligands is their like. Any other bond to one counts as another species, and so as another step. Whether such a layer would form, or last at a process's temperature, isn't tested here.", "the_layer_alone_in_rev-vdW-DF2": {"copies_by_their_bonds": {"C to 1 Si": 8, "C to 1 Mo": 2}}, "known_errors": ["Against 9 binding energies of H, O and small molecules on Ru, Rh and Ir, derived from measurements, the mean absolute error was 0.33 eV (29% of the mean size) in rev-vdW-DF2, 0.49 (43%) in r²SCAN+rVV10, 0.33 (29%) in optB88-vdW and 0.29 (25%) in RPBE. In rev-vdW-DF2, all of them were too strong. RPBE's error is mostly that of NH₃ and two alkanes, which it binds too weakly or not at all. In rev-vdW-DF2, 7 differences between them of over 0.2 eV (0.61 on average) were 25% off, and 100% had the right sign. So rev-vdW-DF2 missed our pass mark (0.2 eV and 25%, with differences under 50% off and 85% right in sign). Trends between faces are barely tested. No measured case had a halogen, a precursor or a large ligand, or was on Mo or a compound.", "That check is of clean faces. Among spectators only two values were checked, water's binding among O on Ru and CO's barrier to burning among O on Rh (with 0.44 of a layer, against the measured 0.5), and the mean absolute error was 0.18 eV (20% of the mean size) in rev-vdW-DF2, 0.33 (37%) in r²SCAN+rVV10, 0.18 (21%) in optB88-vdW and 0.27 (30%) in RPBE. These are too few for a pass.", "A lower arrangement may exist. A fragment that is no step's reactant has seldom had such a start.", "Of 161 random states and tops on covered faces, a search twice as long from another seed found one lower by over 0.1 eV for 29 (18%), by 1.12 eV at most, and only a higher one for 25. It found one for 1 of the 2 that had none.", "In 14 random cases with no spin in the narrower cells, VASP's r²SCAN+rVV10 gave the saddles' heights over their two ends within 0.008 eV of this program's on average (1.0% of their mean size), and 0.04 eV at worst."], "search": "The learned potential PET-MAD relaxed 56 starts, and then 32 changes to the lowest. The starts brought the free molecule down onto the layer or into a hole in it, or took its poses from the clean face, so a lower form may lie behind a barrier. Another learned potential relaxed the lowest again. DFT relaxed 6 of the proposed structures. The given state is from one that was taken from the path of a step.", "reaction": "SiH3CH3(g) → SiH3CH3*", "its_energy_eV": {"covered": {"rev-vdW-DF2": -0.31, "r²SCAN+rVV10": -0.47, "optB88-vdW": -0.14, "RPBE": 1.06, "range": "1.53 eV, 309% of their mean size (0.33 eV without RPBE)", "signs": "differ, but only by RPBE's"}, "clean": {"rev-vdW-DF2": -1.43, "r²SCAN+rVV10": -1.54, "optB88-vdW": -1.3, "RPBE": -0.75}}, "rise_from_the_clean_face_eV": {"rev-vdW-DF2": 1.12, "r²SCAN+rVV10": 1.08, "optB88-vdW": 1.16, "RPBE": 1.81, "range": "0.73 eV, 56% of their mean size (0.08 eV without RPBE)", "signs": "agree"}, "in_rev-vdW-DF2": {"bonded": "Si to 2 Mo and 2 Si; H to 1 Mo (×2); H to 1 Si", "bonded_on_the_clean_face": "Si to 2 Mo and 2 Si; H to 1 Mo (×2)", "bonds_to_the_slab_Å": {"Si5–Si(s)": [2.43, 2.85], "Si5–Mo(s)": [2.46, 2.63], "H6–Mo(s)": [1.84], "H7–Mo(s)": [1.79], "H8–Si(s)": [1.68]}, "own_bonds_Å": {"C1–H2": 1.1, "C1–H3": 1.1, "C1–H4": 1.1, "C1–Si5": 1.88, "Si5–H6": 1.68, "Si5–H7": 1.77, "Si5–H8": 1.71}, "bader_charge_e": -0.59, "bader_charges_e": {"C1": -0.7, "H2": 0.03, "H3": 0.03, "H4": 0.03, "Si5": 1.69, "H6": -0.53, "H7": -0.44, "H8": -0.7}, "work_function_eV": {"the_layer_alone": 4.2, "with_it": 4.15}, "wavenumbers_cm-1": "120 142 202 207 247 283 491 646 691 718 767 773 888 1089 1213 1236 1396 1397 1431 1505 1664 2943 3023 3040", "to_the_nearest_spectators_Å": ["H2–H(l) 2.21", "H6–C(l) 2.60", "H8–H(l) 2.63"], "structure_Å": "C1 0.00 0.00 3.15; H2 1.06 -0.09 3.40; H3 -0.53 -0.90 3.50; H4 -0.42 0.88 3.66; Si5 -0.27 0.10 1.28; H6 -0.78 1.69 1.09; H7 0.44 -1.50 1.03; H8 -1.89 -0.40 1.44; Mo(s) 0.41 -1.15 -0.73; Mo(s) -0.43 1.80 -0.71; Si(s) -2.09 -0.43 -0.23; Si(s) 2.06 1.17 0.01; H(l) 2.63 -0.78 2.01; C(l) -1.49 4.07 1.86; H(l) -2.66 -2.88 1.78"}, "run_times": ["a search for a fragment's layers with the learned potential PET-MAD (168 atoms): 8,028 s on 16 vCPUs (AMD EPYC).", "anneals by molecular dynamics, and relaxations with a learned potential, and not DFT (112 atoms): 88 s on one shared H100.", "relaxations with a learned potential, and not DFT, 2 runs (112 to 120 atoms): 1 to 2 s each on one shared H100.", "rev-vdW-DF2 relaxation of a slab in our DFT code, 11 runs (112 to 120 atoms): 60 to 864 s each on 16 vCPUs (AMD EPYC, Intel Xeon).", "rev-vdW-DF2 single point on a slab in our DFT code, with a search for lower electronic states, 8 runs (112 to 120 atoms): 89 to 945 s each on 16 vCPUs (AMD EPYC, Intel Xeon).", "a search for a fragment's poses with the learned potential PET-MAD (80 atoms): 609 s on 16 vCPUs (AMD EPYC).", "a search for a fragment's poses among spectators with the learned potential PET-MAD (120 atoms): 1,079 s on 16 vCPUs (AMD EPYC).", "r²SCAN+rVV10 single point on a slab in our DFT code, with a search for lower electronic states, 4 runs (112 to 120 atoms): 164 to 690 s each on 16 vCPUs (AMD EPYC, Intel Xeon).", "optB88-vdW single point on a slab in our DFT code, with a search for lower electronic states, 4 runs (112 to 120 atoms): 75 to 151 s each on 16 vCPUs (AMD EPYC, Intel Xeon).", "RPBE single point on a slab in our DFT code, with a search for lower electronic states, 4 runs (112 to 120 atoms): 47 to 216 s each on 16 vCPUs (AMD EPYC, Intel Xeon).", "rev-vdW-DF2 force constants of an adsorbate by finite differences in our DFT code, 2 runs (120 atoms): 641 to 679 s each on 16 vCPUs (Intel Xeon).", "rev-vdW-DF2 relaxation with a molecule's height held in our DFT code, with the learned potential PET-MAD choosing the steps, 2 runs (120 atoms): 288 to 351 s each on 16 vCPUs (Intel Xeon)."]}